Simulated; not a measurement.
{"formula": "InBr3", "space_group": "R-3", "property": "point defect", "of": {"defect": "interstitial In"}, "method": {"name": "DD-RSH-CAM supercell at one k-point, with the atoms held where r²SCAN+rVV10 left them after a search in PBEsol, and corrected for its size", "program": "VASP 6.6.1, with our DFT code for the band gap and the permittivities, and pydefect 0.10.1 for the correction"}, "notes": ["Charges from +3 to −1 were calculated, in a supercell of 48 atoms whose images lie 12.0 Å apart. There, at one mean-value k-point, away from Γ, VASP relaxed 15 defect structures with PBEsol, and then, with r²SCAN+rVV10, the best at each charge that the defect held. A relaxation stops, often at its first step in the second functional, once it is predicted to gain under 4 meV more in the first or 8 meV in the second, and that gain is counted. One that runs out of steps may have up to 50 meV left. The size correction (after Kumagai and Oba) uses a static permittivity of 4.3 to 8.5 by axis.", "Only the nearest neighbours are listed, so longer bonds may be left out.", "The remaining notes are on the crystal's structure and ground state.", "The gap of a halide in r²SCAN+rVV10 is typically 25 to 35% too narrow, by our tests."], "values": {"host_band_gap_eV": 5.09, "stable_charges": [3, 1, -1], "further_charges_may_be_stable": true, "transition_levels": [{"charges": "+3/+1", "above_valence_band_eV": 2.55, "below_conduction_band_eV": 2.54}, {"charges": "+1/-1", "above_valence_band_eV": 4.1, "below_conduction_band_eV": 0.99}]}, "structure": {"cell": {"a": 6.721, "c": 18.9}, "sites": [["In", "6c", 0, 0, 0.1662], ["Br", "18f", 0.0011, 0.3467, 0.418]], "relaxed_in": "r²SCAN+rVV10", "starting_structure": "a calculated one from the Open Quantum Materials Database"}, "ground_state": {"method": "r²SCAN+rVV10", "program": "our DFT code", "energy_above_hull_meV_per_atom": 0, "magnetic_order": "none"}, "notes_on_the_results": {"notes": ["VASP then ran DD-RSH-CAM on five of the defect's structures and on the perfect cell, with the atoms held. Those are the states that were stable in r²SCAN or might become so, and the hybrid hasn't tested any other charge. The valence-band top is the perfect cell's highest level, moved by r²SCAN's step from its k-point to the true top, and the gap of 5.1 eV is DD-RSH-CAM's by our DFT code. DD-RSH-CAM's share of exact exchange falls from 100% at short range to 26% at long range, which is the inverse of the crystal's electronic permittivity, and is half way between at 0.4 Å.", "As the Fermi level rises through the gap, the defect's charge goes from +3 to +1, then −1. (+3/+1) lies 2.55 eV above the valence-band top and 2.54 eV below the conduction-band bottom. It takes more than one electron at once, but there the charge +2 lies 0.07 eV higher, so near that a negative U isn't shown. (+1/−1) lies 4.10 eV above the valence-band top and 0.99 eV below the conduction-band bottom. It takes more than one electron at once, but there the charge 0 lies 0.08 eV higher, so near that a negative U isn't shown.", "Counting from the valence-band top, the study from r²SCAN+rVV10's energies, in HSE06's gap of 3.8 eV, has (+3/+2) at 1.74 eV; (+2/+1) at 1.84 eV; (+1/−1) at 3.19 eV. That puts (+3/+2) 2.06 eV, (+2/+1) 1.96 eV and (+1/−1) 0.61 eV below HSE06's conduction-band bottom.", "At a charge of +3, it has 6 Br at 2.72 Å. At a charge of +1, it has 6 Br at 2.94 to 3.10 Å. At a charge of −1, it has 1 In at 3.01 Å and 6 Br at 3.02 to 3.18 Å."], "on_the_method": {"known_error": "This sort of defect wasn't checked systematically, but donors' levels deeper than 0.1 eV were 0.4 eV from measured ones on average, and anion vacancies' 0.2 eV."}}, "run_times": {"this_property": ["Our DFT code, r²SCAN DFPT permittivity and Born charges with their ground state (8 atoms, 50 k-points, further k-points of its own for the field's response): 15 s on 16 vCPUs (Intel Xeon).", "Our DFT code, RPA@r²SCAN dielectric matrix at one q-point with its ground state (8 atoms, 4 k-points, 1,028 empty bands, 150 eV screening cutoff): 24 s on 16 vCPUs (Intel Xeon).", "Our DFT code, DD-RSH-CAM single point (8 atoms, 25 k-points): 22 s on 16 vCPUs (Intel Xeon).", "Our DFT code, DD-RSH-CAM's screened stand-in single point with band energies (8 atoms, 25 k-points, bands at 5 k-points): 59 s on 16 vCPUs (Intel Xeon).", "Our DFT code, r²SCAN single point, 2 runs (8 atoms): 6 s (50 k-points) and 9 s (196 k-points) on 4 vCPUs (Intel Xeon).", "Our DFT code, r²SCAN single point with band energies, 4 runs (8 atoms): from 6 s (50 k-points, bands at 18 k-points) to 8 s (50 k-points, bands at 41 k-points) on 4 vCPUs (Intel Xeon), summing to 27 s.", "Our DFT code, HSE06 single point with band energies (8 atoms, 25 k-points, bands at 5 k-points): 52 s on 16 vCPUs (Intel Xeon).", "Our DFT code, r²SCAN DFPT Γ-point phonons, permittivity and Born charges with their ground state (8 atoms, 50 k-points, further k-points of its own for the field's response): 34 s on 16 vCPUs (Intel Xeon).", "pydefect, finite-size charge corrections, 21 runs: 2 to 3 s each on 4 vCPUs, summing to 48 s.", "Its runs, timed or not, include those on the perfect crystal, and the semilocal search for the defect's structures."]}}